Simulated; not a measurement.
{"material": "amorphous InGaZnO₄", "defect": "Te in place of In", "method": "These results are calculated by density functional theory, in the hybrid HSE06 unless a key names another functional. The film is modelled by 6 periodic cells, with no surface, which were chosen from 8 for a low energy and a wide gap. First the learned potential PET-MAD-S 1.6 quenched them from the melt at about 60 K/ps, with springs to keep hot anions from pairing. r²SCAN then aged each by keeping whichever of over 100 local disturbances lowered it, and r²SCAN+rVV10 relaxed it to zero stress. Plain r²SCAN then relaxed its atoms once more. Each site is a random In atom of a cell. The film only relaxes about the defect, and isn't melted or annealed with it, so an impurity that was there during growth may be bonded otherwise. Our plane-wave PAW DFT code relaxed each charge at fixed volume and spin, first in r²SCAN (500 eV) from distorted starts and from the neighbouring charges' structures, and then in HSE06 (450 eV) from the best of those, at the k-point (¼, ¼, ¼), with Γ too for the band edges. Spin–orbit coupling and zero-point motion are left out. Charged cells have Kumagai and Oba's correction, and vertical levels that of Gake et al., both in our own code, with the film's dielectric constants from perturbation theory in r²SCAN, at Γ in one to three of its cells.", "known_error": "In our tests, mostly on vacancies, H and main-group guests in oxides and nitrides, a site's thermodynamic level in HSE06 moved by 0.05 eV in VASP at the same structures (root mean square), by 0.2 in a cell four times as large, and by 0.2 with 60% more starts, which moved a mean of six sites by 0.1. Most hardly moved, and a few by 1 eV or more. Those starts moved HSE06's vertical levels by 0.4 eV, and formation energies in both HSE06 and r²SCAN by 0.2, apart from two sites in Si₃N₄. Where we compared them, HSE06's gaps of such cells lay from about 1.5 eV under measured ones (SiO₂ and AlN) to about 1 over (Nb₂O₅), so whether a level near an edge is in a real film's gap isn't settled.", "check_against_measurements": "In HSE06, eleven vertical levels in amorphous oxides were 0.9 eV from measured absorption, photoemission and detrapping energies (root mean square), which misses our bar of 0.6, though an absorption also has the attraction that these leave out. The error in a change was 1.2 eV, against 2.1 for predicting none. HSE06's thermodynamic levels in two silicate glasses failed against redox potentials in melts: under 80% of pairs were in order, and changes were worse than predicting none. A melt compensates each charge and these cells don't, and the errors follow the defect's charge, by about 1 eV for each unit.", "definitions": "A level is the Fermi level at which two relaxed charges are equal in energy, whatever barrier lies between them. A vertical level keeps the atoms of its first charge, and has no attraction between electron and hole. Each method's edges are its own highest filled and lowest empty levels of the same cell with nothing added. They can be tail states, and they and the film's own traps can lie on the miscoordinated atoms that a fast quench leaves. U is the level at which a charge gains an electron less that at which it loses one. It is given only at sites where every carrier is on or beside the defect, and the spin on the Te changes in both steps with no bond between anions made or broken, so its mean needn't be the difference of the mean levels. A carrier counts as spread if under about half of it lies in a sphere of 15 atoms' volume. So small a cell can't hold a shallow, hydrogen-like state. A state with no unpaired electron is spin-restricted. Each method has its own state of each charge, which is the lowest that it found, except that one with a spread carrier has to be 0.7 eV lower to count, and one with a carrier trapped elsewhere 0.5 eV. Charges that weren't tried can be lower, as the film itself can trap further carriers. A bond is any contact within 0.45 Å of the covalent radii's sum that no third atom bridges at over 80°. Formation energies have the Fermi level at the method's own valence edge, and exchange atoms with trigonal Te and tetragonal In. They leave out what the glass itself gained, where undoing the defect shows a gain. If the Te held all the change, its formal valence would be the charge plus 3. An atom's spin or share is that in its Voronoi cell.", "charges_tried": ["+3", "+2", "+1", "0"], "site": "3 of 6", "place_angstrom": [1.71, 4.87, 6.41], "bonds_of_the_In_that_was_there_in_r2scan": "O at 2.05, O at 2.14, O at 2.21, O at 2.22, O at 2.22, O at 2.25 Å", "the_host_cells_atoms_by_number_of_bonds_in_r2scan": {"Ga": {"4": 9, "5": 6}, "In": {"5": 5, "6": 10}, "O": {"3": 24, "4": 36}, "Zn": {"4": 10, "5": 5}}, "structure_before_relaxing_made_from_the_r2scan_host": {"lattice_angstrom": [[11.193, -0.262, -0.136], [-0.263, 10.803, -0.078], [-0.131, -0.079, 10.673]], "positions_angstrom": {"Ga1": [0.13, 7.38, 0.63], "Ga2": [2.57, 9.74, 6.59], "Ga3": [3.86, 1.04, 4.49], "Ga4": [5.54, 6.13, 0.78], "Ga5": [6.96, 1.76, 7.5], "Ga6": [9.32, 9.32, 11.38], "Ga7": [7.17, 3.53, 2.09], "Ga8": [4.3, 9.15, 3.38], "Ga9": [9.48, 0.46, 6.67], "Ga10": [1.56, 3.1, 3.45], "Ga11": [9.74, 8.74, 3.86], "Ga12": [3.21, 8.13, 0.65], "Ga13": [6.94, 7.1, 3.56], "Ga14": [5.36, 2.3, 10.32], "Ga15": [8.97, 8.47, 6.85], "In16": [2.09, 1.77, 6.79], "In17": [7.76, 2.2, 4.61], "In18": [4.68, 3.79, 7.03], "In19": [1.55, 6.71, 3.29], "In20": [4.29, 6.9, 5.77], "In21": [10.52, 3.91, 1.05], "In22": [4.56, 4.21, 3.6], "In23": [0.8, 10.43, 9.0], "In24": [10.08, 5.67, 8.34], "In25": [3.47, 1.12, 1.37], "In26": [7.38, 5.16, 6.05], "In27": [4.36, 10.01, 8.98], "In28": [6.05, 9.75, 5.97], "In29": [10.47, 2.58, 8.89], "O30": [6.67, 5.79, 10.16], "O31": [5.87, 8.57, 9.52], "O32": [6.16, 5.68, 4.44], "O33": [0.9, 1.2, 2.87], "O34": [2.98, 0.22, 8.07], "O35": [9.38, 7.53, 10.98], "O36": [10.04, 7.03, 6.79], "O37": [8.85, 4.21, 4.88], "O38": [2.71, 8.86, 9.72], "O39": [5.22, -0.16, 4.45], "O40": [5.42, 5.82, 7.2], "O41": [2.51, 4.77, 2.8], "O42": [8.6, 4.72, 1.95], "O43": [3.66, 4.84, 5.39], "O44": [9.15, 9.92, 8.02], "O45": [8.77, 7.16, 3.83], "O46": [5.62, 4.69, 1.85], "O47": [3.22, 7.77, 4.12], "O48": [0.42, 6.83, 9.6], "O49": [-0.2, 3.56, 3.12], "O50": [3.35, 2.34, 3.22], "O51": [8.77, 1.85, 7.92], "O52": [-0.13, 6.12, 1.99], "O53": [9.45, 4.27, 9.84], "O54": [0.45, 5.91, 4.91], "O55": [8.03, 5.49, 7.95], "O56": [7.86, 10.2, 0.2], "O57": [9.86, 1.55, 5.19], "O58": [4.2, 8.91, 6.79], "O59": [9.37, 9.59, 5.44], "O60": [5.9, 2.95, 8.68], "O61": [3.92, 3.08, 0.32], "O62": [7.15, 2.77, 0.35], "O63": [11.04, 4.04, 7.35], "O64": [5.83, 8.32, 4.36], "O65": [7.58, 0.6, 5.98], "O66": [0.3, 1.29, 7.91], "O67": [6.65, 3.17, 6.26], "O68": [9.58, 9.92, 2.47], "O69": [3.78, 6.37, 0.36], "O70": [10.19, 1.86, 0.18], "O71": [6.25, 0.13, 8.1], "O72": [2.97, 10.47, 2.74], "O73": [1.63, 8.0, 1.54], "O74": [8.46, 1.89, 2.61], "O75": [1.28, 3.08, 5.32], "O76": [-0.26, 9.97, 10.75], "O77": [1.03, 9.05, 7.35], "O78": [1.89, 1.07, 10.51], "O79": [2.33, 6.77, 6.89], "O80": [4.07, 2.02, 6.03], "O81": [2.71, 3.54, 7.93], "O82": [0.37, 8.59, 4.12], "O83": [4.63, 8.82, 1.57], "O84": [7.16, 8.22, 7.02], "O85": [6.14, 2.79, 3.45], "O86": [6.78, 7.31, 1.72], "O87": [5.08, 0.62, 0.07], "O88": [1.14, 3.99, 0.0], "O89": [2.34, 0.1, 5.33], "Zn90": [9.83, 5.36, 3.58], "Zn91": [2.28, 2.82, 9.67], "Zn92": [7.39, 9.79, 8.87], "Zn93": [10.49, 3.36, 5.53], "Zn94": [0.44, 1.03, 1.0], "Zn95": [2.74, 4.76, 0.84], "Zn96": [8.29, 6.26, 0.84], "Zn97": [6.44, 6.92, 8.48], "Zn98": [6.34, 9.05, 0.74], "Zn99": [7.48, 4.16, 9.4], "Zn100": [1.2, 10.24, 3.52], "Zn101": [8.39, 1.27, 0.77], "Zn102": [10.22, 1.29, 3.25], "Zn103": [0.48, 7.66, 5.94], "Zn104": [1.86, 7.53, 8.55], "Te105": [1.71, 4.87, 6.41]}}, "gap_in_hse06_ev": 2.7, "gap_in_r2scan_ev": 1.5, "levels": [{"charges": "+3/+2", "above_valence_edge_in_hse06_ev": 2.33, "below_conduction_edge_in_hse06_ev": 0.38, "above_valence_edge_in_r2scan_ev": 1.22}, {"charges": "+2/+1", "above_valence_edge_in_hse06_ev": 1.25, "below_conduction_edge_in_hse06_ev": 1.45, "above_valence_edge_in_r2scan_ev": 0.47}, {"charges": "+1/0", "above_valence_edge_in_hse06_ev": 3.81, "below_conduction_edge_in_hse06_ev": -1.11, "above_valence_edge_in_r2scan_ev": 2.86, "notes_on_hse06": ["Here it lies above the conduction edge, so charge 0 is at best metastable."]}, {"charges": "+3/+1", "above_valence_edge_in_hse06_ev": 1.79, "below_conduction_edge_in_hse06_ev": 0.91, "above_valence_edge_in_r2scan_ev": 0.84}], "vertical_levels": [{"from_charge": "+2", "to_charge": "+3", "above_valence_edge_in_hse06_ev": 0.43, "below_conduction_edge_in_hse06_ev": 2.27}, {"from_charge": "+2", "to_charge": "+1", "above_valence_edge_in_hse06_ev": 2.42, "below_conduction_edge_in_hse06_ev": 0.29}, {"from_charge": "+1", "to_charge": "+2", "above_valence_edge_in_hse06_ev": 0.11, "below_conduction_edge_in_hse06_ev": 2.59}, {"from_charge": "0", "to_charge": "+1", "above_valence_edge_in_hse06_ev": 2.06, "below_conduction_edge_in_hse06_ev": 0.64}], "u_by_charge_in_hse06_ev": {"+2": -1.07, "+1": 2.55}, "states_in_hse06": [{"charge": "+3", "unpaired_electrons": 0, "lowest_of_the_charges_tried_at_fermi_levels": "below 1.79 eV", "formation_energy_in_r2scan_ev": -0.46, "correction_included_in_hse06_ev": 1.29, "bonds_of_the_added_Te": "O at 1.86, O at 1.91, O at 1.93, O at 1.95, O at 1.96, O at 1.97 Å", "unpaired_electrons_tried_in_either_method": [0], "starts": {"HSE06": 1, "r²SCAN": 11}, "largest_force_ev_per_angstrom": 0.005, "relaxed_positions_of_atoms_that_moved_over_0.15_angstrom": {"Ga9": [9.3, 0.41, 6.5], "In20": [4.44, 6.95, 5.7], "In23": [1.04, 10.35, 9.15], "In25": [3.64, 1.08, 1.45], "In29": [10.31, 2.33, 9.05], "O42": [8.57, 4.7, 1.78], "O49": [-0.18, 3.64, 3.25], "O53": [9.55, 4.15, 9.75], "O54": [0.9, 5.97, 5.14], "O63": [11.33, 4.28, 7.1], "O66": [0.76, 1.59, 8.41], "O70": [10.19, 1.79, 0.35], "O75": [1.42, 3.26, 5.39], "O77": [1.17, 8.96, 7.39], "O78": [1.99, 0.87, 10.76], "O79": [2.5, 6.45, 7.2], "O81": [2.7, 3.77, 7.75], "O88": [1.16, 3.93, 0.17], "Zn90": [9.57, 5.43, 3.36], "Zn91": [2.06, 2.6, 9.81], "Zn93": [10.52, 3.44, 5.29], "Zn94": [0.48, 0.91, 1.11], "Zn103": [0.41, 7.82, 5.94]}}, {"charge": "+2", "unpaired_electrons": 1, "carriers": "on or beside the defect", "formation_energy_in_r2scan_ev": 0.76, "correction_included_in_hse06_ev": 0.65, "bonds_of_the_added_Te": "O at 1.93, O at 1.93, O at 1.97, O at 2.07, O at 2.23, O at 2.27 Å", "atoms_with_most_spin": [{"atom": "Te105", "spin": 0.21}, {"atom": "O63", "spin": 0.18, "from_the_added_atom_angstrom": 2.3, "bonds": "Zn at 2.02, In at 2.14, Te at 2.27, In at 2.31 Å"}, {"atom": "O79", "spin": 0.16, "from_the_added_atom_angstrom": 1.9, "bonds": "Zn at 1.90, Te at 1.93, In at 2.37 Å"}, {"atom": "O81", "spin": 0.13, "from_the_added_atom_angstrom": 2.2, "bonds": "Zn at 2.00, In at 2.18, In at 2.21, Te at 2.23 Å"}], "unpaired_electrons_tried_in_either_method": [1], "starts": {"HSE06": 1, "r²SCAN": 12}, "largest_force_ev_per_angstrom": 0.012, "relaxed_positions_of_atoms_that_moved_over_0.15_angstrom": {"Ga9": [9.38, 0.4, 6.58], "In20": [4.44, 6.94, 5.74], "In23": [0.95, 10.41, 9.06], "O43": [3.53, 4.88, 5.46], "O54": [0.85, 6.0, 5.19], "O66": [0.46, 1.34, 8.06], "O75": [1.34, 3.24, 5.38], "O77": [1.16, 8.96, 7.36], "O79": [2.63, 6.52, 7.21], "O84": [7.1, 8.13, 6.92], "Zn90": [9.62, 5.35, 3.4], "Zn103": [0.36, 7.86, 5.93], "Te105": [1.83, 4.93, 6.47]}}, {"charge": "+1", "unpaired_electrons": 0, "carriers": "on or beside the defect", "lowest_of_the_charges_tried_at_fermi_levels": "above 1.79 eV", "formation_energy_in_r2scan_ev": 1.23, "correction_included_in_hse06_ev": 0.19, "bonds_of_the_added_Te": "O at 1.93, O at 1.95, O at 1.95, O at 2.21 Å", "unpaired_electrons_tried_in_either_method": [0, 2], "starts": {"HSE06": 1, "r²SCAN": 19}, "largest_force_ev_per_angstrom": 0.018, "relaxed_positions_of_atoms_that_moved_over_0.15_angstrom": {"Ga15": [8.88, 8.38, 6.78], "In20": [4.48, 6.98, 5.72], "O43": [3.54, 4.91, 5.44], "O44": [9.07, 9.82, 7.94], "O51": [8.75, 1.67, 7.97], "O54": [0.85, 6.06, 5.11], "O63": [10.83, 3.9, 7.44], "O79": [2.69, 6.72, 7.04], "O81": [2.87, 3.41, 8.05], "O84": [7.08, 8.09, 6.84], "Zn90": [9.66, 5.32, 3.43], "Zn103": [0.34, 7.89, 5.9], "Te105": [1.86, 5.08, 6.42]}}, {"charge": "0", "unpaired_electrons": 1, "carriers": "on or beside the defect", "formation_energy_in_r2scan_ev": 4.09, "bonds_of_the_added_Te": "O at 1.93, O at 1.96, O at 2.43 Å", "atoms_with_most_spin": [{"atom": "Te105", "spin": 0.46}, {"atom": "O43", "spin": 0.11, "from_the_added_atom_angstrom": 2.4, "bonds": "In at 2.06, In at 2.17, In at 2.20, Te at 2.43 Å"}], "other_minima": [{"uncorrected_energy_over_this_in_hse06_ev": -0.44, "unpaired_electrons": 1, "carriers": "some spread over the cell"}], "unpaired_electrons_tried_in_either_method": [1], "starts": {"HSE06": 2, "r²SCAN": 18}, "largest_force_ev_per_angstrom": 0.026, "relaxed_positions_of_atoms_that_moved_over_0.15_angstrom": {"Ga9": [9.35, 0.37, 6.6], "In20": [4.51, 6.91, 5.69], "In29": [10.34, 2.43, 8.9], "O51": [8.68, 1.65, 7.96], "O54": [0.86, 6.13, 5.17], "O63": [10.76, 3.81, 7.41], "O79": [2.85, 6.67, 7.17], "O81": [2.84, 3.44, 8.1], "O84": [7.07, 8.14, 6.88], "Zn90": [9.65, 5.32, 3.43], "Zn103": [0.3, 7.92, 5.9], "Te105": [1.72, 5.2, 6.67]}}]}